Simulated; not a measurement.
{"material": "monolayer MoTe₂ on ZrSiTe", "family": "contacts to monolayer semiconductors", "design": {"channel": "MoTe2", "contact": "ZrSiTe", "face": null}, "system": "monolayer MoTe₂ on ZrSiTe", "channel": "MoTe₂", "contact": "ZrSiTe", "contact_structure": "ZrSiS type", "contact_face": "(001)", "method": "One unstrained sheet on a slab of the contact, relaxed in r²SCAN+rVV10 by our DFT code, with 0.1 eV of Gaussian smearing, from a structure that the learned potential PET-MAD had chosen and relaxed. The free sheet's HSE06 band edges, with spin–orbit shifts from r²SCAN in VASP, are placed by the electrostatic potential at the sheet's innermost atoms. The values are the cells' weighted mean.", "check_against_measurements": {"summary": "Against published spectra of 18 monolayers on clean conductors (such as those of Bruix et al.), hole barriers were 0.20 eV off (root mean square, and 0.64 at worst), and the change from one channel to another 0.13 eV off, while three monolayer transistors' electron barriers (Xing et al. and Liu et al.) were 0.16 to 0.63 eV under the calculated ones. The change from one contact to another is much less sure: in those spectra it was 0.23 eV off, no better than predicting no change (0.20), and in devices, mostly of thicker flakes that were calculated as one sheet, it was 0.34 eV off against 0.42, a gain that rests on one laboratory's series, with only 5 of 14 large calculated changes measured at half their size or more. One more measured contact gave no result, as its relaxation didn't settle. A later comparison, with one spectrum each of MoSSe, WSSe, PtTe₂, phosphorene, arsenene and PbI₂ (such as that of Sakano et al.), was worse: their hole barriers were 0.38 eV off (0.73 for phosphorene), and a change of channel 0.41 eV, against 0.73 for predicting none. Beyond those, only the dichalcogenides of Mo and W, PtSe₂, InSe and GaSe were compared. The other properties, the metallic compounds and most of the other contacts weren't.", "properties": {"electron barrier": {"bar": "missed, with an error of 0.23 eV in a change of contact in spectra, against 0.20 for predicting no change, though it met the bar in devices and, over all the spectra, for a change of channel", "least_change_taken_as_resolved": "0.45 eV"}, "hole barrier": {"bar": "missed, with an error of 0.23 eV in a change of contact in spectra, against 0.20 for predicting no change, though it met the bar in devices and, over all the spectra, for a change of channel", "least_change_taken_as_resolved": "0.45 eV"}}, "failed": {"a barrier's change between two contacts, against spectra": "an error in a change of 0.23 eV, against a bar of 0.40 and 0.20 for predicting no change, though it beat that against devices"}}, "limits": "This is an ideal, clean and static contact to an undoped sheet, unlike a metal that is evaporated straight onto one. The free sheet's edges are moved rigidly, which leaves out the contact's screening of the gap and the mixing of their states. Barriers read from transistors can be far lower. Only pure Fe, Co and Ni have spin, and no charge density wave is looked for, though a contact's free top layer can relax into one. The sheet can shift one thin slab's work function by up to about 0.3 eV.", "definitions": "The electron barrier is the sheet's conduction edge less the Fermi level, and the hole barrier the Fermi level less its valence edge. The spacing is between the two facing planes of atoms. The work of separation parts the two without letting either relax.", "free_sheet": {"structure": "2H", "lattice_A": [3.539, 3.539], "ionisation_energy_eV": 5.079, "electron_affinity_eV": 3.703}, "values": {"electron_barrier_eV": 1.169, "hole_barrier_eV": 0.207, "work_function_of_slab_underside_eV": 4.914, "vacuum_level_change_on_adding_sheet_eV": -0.039, "rigid_work_of_separation_J_per_m2": 0.292, "spacing_between_outer_planes_A": 3.744}, "cells": [{"contact_thickness": "1 layer", "contact_strains": [0.0186, -0.0199], "area_A2": 162.68, "weight": 1, "values": {"electron_barrier_eV": 1.169, "hole_barrier_eV": 0.207, "work_function_of_slab_underside_eV": 4.914, "vacuum_level_change_on_adding_sheet_eV": -0.039, "rigid_work_of_separation_J_per_m2": 0.292, "spacing_between_outer_planes_A": 3.744}, "largest_force_eV_per_A": 0.007, "structure_from_learned_potential": {"cell_A": [[-10.616, 0.0, 0.0], [5.308, -15.323, 0.0], [0.0, 0.0, 28.419]], "symbols": ["Mo", "Te", "Te", "Mo", "Te", "Te", "Mo", "Te", "Te", "Mo", "Te", "Te", "Mo", "Te", "Te", "Mo", "Te", "Te", "Mo", "Te", "Te", "Mo", "Te", "Te", "Mo", "Te", "Te", "Mo", "Te", "Te", "Mo", "Te", "Te", "Mo", "Te", "Te", "Mo", "Te", "Te", "Mo", "Te", "Te", "Mo", "Te", "Te", "Te", "Te", "Te", "Te", "Te", "Te", "Te", "Te", "Te", "Te", "Te", "Te", "Zr", "Zr", "Zr", "Zr", "Zr", "Zr", "Zr", "Zr", "Zr", "Zr", "Zr", "Zr", "Si", "Si", "Si", "Si", "Si", "Si", "Si", "Si", "Si", "Si", "Si", "Si", "Si", "Si", "Si", "Si", "Si", "Si", "Si", "Si", "Si", "Si", "Si", "Si", "Zr", "Zr", "Zr", "Zr", "Zr", "Zr", "Zr", "Zr", "Zr", "Zr", "Zr", "Zr", "Te", "Te", "Te", "Te", "Te", "Te", "Te", "Te", "Te", "Te", "Te", "Te"], "positions_A": [[-3.884, -12.508, 19.614], [-3.891, -10.469, 21.41], [-3.874, -10.465, 17.814], [-5.656, -9.446, 19.606], [-5.656, -7.407, 21.402], [-5.65, -7.404, 17.802], [-7.426, -6.383, 19.609], [-7.424, -4.344, 21.406], [-7.427, -4.342, 17.808], [-9.194, -3.312, 19.616], [-9.196, -1.274, 21.412], [-9.193, -1.271, 17.816], [-0.347, -12.514, 19.627], [-0.344, -10.468, 21.419], [-0.353, -10.472, 17.839], [-2.118, -9.443, 19.629], [-2.118, -7.398, 21.418], [-2.106, -7.398, 17.835], [-3.887, -6.378, 19.616], [-3.886, -4.339, 21.411], [-3.879, -4.336, 17.815], [-5.656, -3.322, 19.614], [-5.653, -1.28, 21.41], [-5.655, -1.282, 17.818], [-7.425, -0.257, 19.62], [-7.428, 1.787, 21.415], [-7.417, 1.783, 17.828], [3.19, -12.506, 19.608], [3.195, -10.468, 21.402], [3.187, -10.463, 17.802], [1.421, -9.442, 19.617], [1.428, -7.403, 21.412], [1.411, -7.399, 17.817], [-0.346, -6.374, 19.628], [-0.346, -4.33, 21.416], [-0.351, -4.328, 17.827], [-2.119, -3.308, 19.62], [-2.115, -1.268, 21.411], [-2.114, -1.264, 17.816], [-3.888, -0.25, 19.616], [-3.879, 1.79, 21.412], [-3.891, 1.791, 17.816], [-0.346, -0.245, 19.613], [-0.348, 1.795, 21.404], [-0.344, 1.799, 17.804], [-7.961, -2.554, 14.052], [0.001, -15.316, 14.046], [-5.311, -5.111, 14.046], [-2.656, -2.56, 14.048], [-0.001, -0.002, 14.049], [-5.312, -10.215, 14.042], [-2.661, -7.666, 14.022], [0.004, -5.117, 14.032], [-2.658, -12.762, 14.033], [0.005, -10.212, 14.017], [2.66, -7.665, 14.039], [2.658, -12.767, 14.04], [-5.307, -2.555, 12.656], [2.656, -15.326, 12.655], [-2.654, -5.111, 12.65], [0.002, -2.557, 12.655], [-7.961, -0.001, 12.655], [-2.655, -10.218, 12.644], [0.003, -7.664, 12.644], [-7.959, -5.11, 12.652], [0.003, -12.771, 12.649], [2.659, -10.217, 12.645], [-5.309, -7.665, 12.646], [-5.308, -12.771, 12.651], [-6.634, -1.278, 10.53], [1.329, -14.048, 10.528], [-3.981, -3.831, 10.529], [-1.326, -1.278, 10.53], [-3.98, -14.048, 10.529], [-3.981, -8.94, 10.524], [-1.326, -6.385, 10.526], [1.329, -3.831, 10.529], [-1.326, -11.494, 10.525], [1.33, -8.94, 10.524], [-6.635, -6.385, 10.526], [3.983, -11.494, 10.526], [-6.632, -3.83, 10.53], [-3.979, -1.277, 10.532], [-3.98, -6.384, 10.527], [-1.325, -3.83, 10.53], [-9.287, -1.277, 10.531], [-3.98, -11.493, 10.527], [-1.325, -8.939, 10.525], [1.331, -6.384, 10.527], [-1.325, -14.047, 10.53], [1.33, -11.493, 10.527], [-6.633, -8.939, 10.526], [3.983, -14.047, 10.53], [-7.962, -2.554, 8.405], [0.0, -15.323, 8.405], [-5.308, -5.108, 8.405], [-2.654, -2.554, 8.405], [0.0, 0.0, 8.405], [-5.308, -10.216, 8.405], [-2.654, -7.662, 8.405], [0.0, -5.108, 8.405], [-2.654, -12.77, 8.405], [0.0, -10.216, 8.405], [2.654, -7.662, 8.405], [2.654, -12.77, 8.405], [-5.308, -2.554, 7.0], [2.654, -15.323, 7.0], [-2.654, -5.108, 7.0], [0.0, -2.554, 7.0], [-7.962, 0.0, 7.0], [-2.654, -10.216, 7.0], [0.0, -7.662, 7.0], [-7.962, -5.108, 7.0], [0.0, -12.77, 7.0], [2.654, -10.216, 7.0], [-5.308, -7.662, 7.0], [-5.308, -12.77, 7.0]]}, "structure_after_dft": {"cell_A": [[-10.616, 0.0, 0.0], [5.308, -15.323, 0.0], [0.0, 0.0, 28.419]], "symbols": ["Mo", "Te", "Te", "Mo", "Te", "Te", "Mo", "Te", "Te", "Mo", "Te", "Te", "Mo", "Te", "Te", "Mo", "Te", "Te", "Mo", "Te", "Te", "Mo", "Te", "Te", "Mo", "Te", "Te", "Mo", "Te", "Te", "Mo", "Te", "Te", "Mo", "Te", "Te", "Mo", "Te", "Te", "Mo", "Te", "Te", "Mo", "Te", "Te", "Te", "Te", "Te", "Te", "Te", "Te", "Te", "Te", "Te", "Te", "Te", "Te", "Zr", "Zr", "Zr", "Zr", "Zr", "Zr", "Zr", "Zr", "Zr", "Zr", "Zr", "Zr", "Si", "Si", "Si", "Si", "Si", "Si", "Si", "Si", "Si", "Si", "Si", "Si", "Si", "Si", "Si", "Si", "Si", "Si", "Si", "Si", "Si", "Si", "Si", "Si", "Zr", "Zr", "Zr", "Zr", "Zr", "Zr", "Zr", "Zr", "Zr", "Zr", "Zr", "Zr", "Te", "Te", "Te", "Te", "Te", "Te", "Te", "Te", "Te", "Te", "Te", "Te"], "positions_A": [[-3.882, -12.509, 19.583], [-3.895, -10.468, 21.379], [-3.867, -10.467, 17.785], [-5.653, -9.45, 19.566], [-5.658, -7.41, 21.365], [-5.649, -7.404, 17.77], [-7.427, -6.388, 19.573], [-7.424, -4.349, 21.374], [-7.43, -4.344, 17.781], [-9.191, -3.311, 19.588], [-9.198, -1.272, 21.385], [-9.194, -1.27, 17.79], [-0.347, -12.517, 19.603], [-0.343, -10.466, 21.392], [-0.357, -10.475, 17.818], [-2.118, -9.443, 19.603], [-2.121, -7.394, 21.392], [-2.103, -7.398, 17.814], [-3.886, -6.378, 19.583], [-3.888, -4.339, 21.383], [-3.875, -4.334, 17.788], [-5.655, -3.329, 19.583], [-5.654, -1.285, 21.382], [-5.657, -1.287, 17.795], [-7.425, -0.262, 19.594], [-7.43, 1.785, 21.388], [-7.415, 1.778, 17.806], [3.187, -12.508, 19.573], [3.196, -10.467, 21.367], [3.182, -10.464, 17.77], [1.42, -9.443, 19.586], [1.429, -7.402, 21.383], [1.403, -7.399, 17.792], [-0.345, -6.37, 19.604], [-0.346, -4.323, 21.39], [-0.354, -4.324, 17.809], [-2.12, -3.304, 19.595], [-2.115, -1.26, 21.383], [-2.115, -1.26, 17.792], [-3.889, -0.252, 19.588], [-3.878, 1.79, 21.384], [-3.899, 1.788, 17.791], [-0.344, -0.243, 19.584], [-0.35, 1.8, 21.372], [-0.344, 1.8, 17.777], [-7.961, -2.552, 14.062], [0.002, -15.312, 14.057], [-5.312, -5.107, 14.057], [-2.656, -2.564, 14.058], [-0.002, -0.006, 14.066], [-5.314, -10.213, 14.05], [-2.662, -7.666, 14.024], [0.004, -5.121, 14.037], [-2.66, -12.759, 14.041], [0.006, -10.21, 14.021], [2.662, -7.662, 14.044], [2.66, -12.767, 14.056], [-5.309, -2.554, 12.678], [2.655, -15.324, 12.68], [-2.656, -5.108, 12.67], [0.0, -2.555, 12.677], [-7.963, 0.0, 12.678], [-2.657, -10.215, 12.663], [0.002, -7.662, 12.662], [-7.96, -5.108, 12.673], [0.001, -12.768, 12.669], [2.657, -10.216, 12.668], [-5.31, -7.662, 12.669], [-5.31, -12.77, 12.676], [-6.636, -1.276, 10.548], [1.329, -14.047, 10.546], [-3.983, -3.83, 10.546], [-1.327, -1.278, 10.548], [-3.982, -14.047, 10.547], [-3.984, -8.939, 10.541], [-1.328, -6.384, 10.541], [1.327, -3.83, 10.546], [-1.327, -11.493, 10.542], [1.329, -8.939, 10.54], [-6.636, -6.383, 10.543], [3.982, -11.494, 10.544], [-6.634, -3.829, 10.546], [-3.981, -1.277, 10.548], [-3.982, -6.384, 10.543], [-1.327, -3.831, 10.546], [-9.29, -1.277, 10.548], [-3.984, -11.494, 10.543], [-1.328, -8.939, 10.54], [1.33, -6.384, 10.542], [-1.328, -14.047, 10.546], [1.328, -11.493, 10.542], [-6.635, -8.939, 10.542], [3.98, -14.048, 10.547], [-7.962, -2.554, 8.415], [0.0, -15.323, 8.415], [-5.308, -5.108, 8.415], [-2.654, -2.554, 8.415], [0.0, 0.0, 8.415], [-5.308, -10.216, 8.415], [-2.654, -7.662, 8.415], [0.0, -5.108, 8.415], [-2.654, -12.77, 8.415], [0.0, -10.216, 8.415], [2.654, -7.662, 8.415], [2.654, -12.77, 8.415], [-5.308, -2.554, 7.038], [2.654, -15.323, 7.038], [-2.654, -5.108, 7.038], [0.0, -2.554, 7.038], [-7.962, 0.0, 7.038], [-2.654, -10.216, 7.038], [0.0, -7.662, 7.038], [-7.962, -5.108, 7.038], [0.0, -12.77, 7.038], [2.654, -10.216, 7.038], [-5.308, -7.662, 7.038], [-5.308, -12.77, 7.038]]}}], "run_times": ["starting structure from the learned potential PET-MAD (117 atoms): 31 s on 16 vCPUs (AMD EPYC).", "r²SCAN+rVV10 relaxation in our DFT code (117 atoms): 603 s on 60 vCPUs (AMD EPYC).", "r²SCAN+rVV10 single point in our DFT code (117 atoms): 174 s on 60 vCPUs (AMD EPYC).", "r²SCAN+rVV10 single points on the whole and its two parts in our DFT code (117 atoms): 139 s on 60 vCPUs (AMD EPYC)."]}